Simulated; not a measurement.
{"formula": "C4H2Cl2N4O2", "space_group": "C2/c", "property": "point defect", "of": {"defect": "N vacancy", "site": ["N", "8f", 0.148, 0.1618, 0.0195]}, "method": {"name": "HSE06 supercell at one k-point, with the atoms held where r²SCAN+rVV10 left them after a search in PBEsol, and corrected for its size", "program": "VASP 6.6.1, with our DFT code for the band gap and the permittivities, and pydefect 0.10.1 for the correction", "known_error": "Seven anion vacancies' levels were 0.5 eV from measured ones on average."}, "notes": ["Charges from +3 to −1 were calculated, in a supercell of 112 atoms whose images lie 9.3 Å apart. There, at one mean-value k-point, away from Γ, VASP relaxed 16 defect structures with PBEsol, and then, with r²SCAN+rVV10, the best at each charge that the defect held. A relaxation stops, often at its first step in the second functional, once it is predicted to gain under 4 meV more in the first or 8 meV in the second, and that gain is counted. One that runs out of steps may have up to 50 meV left. The size correction (after Kumagai and Oba) uses a static permittivity of 2.9 to 4.5 by axis. Of three sites it is on the one that is lowest at a charge of +3, by 0.62 and 1.38 eV in PBEsol. Its other charges were started only there, and on another site its levels may differ. Of the four sites that N has, only three were calculated.", "Only the nearest neighbours are listed, so longer bonds may be left out.", "The remaining notes are on the crystal's structure and ground state.", "In a crystal of molecules, the gap in r²SCAN+rVV10 was typically 35 to 45% narrower than by G₀W₀ in our tests."], "caution": "Some of these results are doubtful; see the notes after them.", "structure": {"cell": {"a": 17.511, "b": 6.495, "c": 13.884, "beta": 115.71}, "sites": [["C", "8f", 0.1128, 0.4314, 0.1173], ["C", "8f", 0.1426, 0.3839, 0.6735], ["C", "8f", 0.1639, 0.3381, 0.0718], ["C", "8f", 0.2523, 0.3869, 0.6317], ["H", "8f", 0.0979, 0.0745, 0.0115], ["H", "8f", 0.1874, 0.1211, 0.9858], ["O", "8f", 0.0212, 0.4501, 0.3926], ["O", "8f", 0.022, 0.1569, 0.0758], ["N", "8f", 0.0335, 0.3415, 0.1002], ["N", "8f", 0.148, 0.1618, 0.0195], ["N", "8f", 0.2132, 0.2932, 0.6827], ["N", "8f", 0.2334, 0.4405, 0.0784], ["Cl", "8f", 0.0934, 0.2628, 0.7404], ["Cl", "8f", 0.1593, 0.238, 0.3646]], "relaxed_in": "r²SCAN+rVV10", "starting_structure": "a measured one from the Crystallography Open Database"}, "values": {"host_band_gap_eV": 3.5, "stable_charges": [1, 0, -1], "further_charges_may_be_stable": true, "transition_levels": [{"charges": "+1/0", "above_valence_band_eV": 2.46, "below_conduction_band_eV": 1.04}, {"charges": "0/-1", "above_valence_band_eV": 2.83, "below_conduction_band_eV": 0.67}]}, "ground_state": {"method": "r²SCAN+rVV10", "program": "our DFT code", "energy_above_hull_meV_per_atom": 369, "magnetic_order": "none"}, "notes_on_the_results": {"notes": ["VASP then ran HSE06 on three of the defect's structures and on the perfect cell, with the atoms held. Those are the states that were stable in r²SCAN or might become so, and the hybrid hasn't tested any other charge. The valence-band top is the perfect cell's highest level, moved by r²SCAN's step from its k-point to the true top, and the gap of 3.5 eV is HSE06's by our DFT code.", "As the Fermi level rises through the gap, the defect's charge seems to go from +1 to 0, then −1. (+1/0) lies 2.46 eV above the valence-band top and 1.04 eV below the conduction-band bottom. (0/−1) lies 2.83 eV above the valence-band top and 0.67 eV below the conduction-band bottom.", "Counting from the valence-band top, the study from r²SCAN+rVV10's energies, in the same gap, has (+1/−1) at 2.50 eV.", "At a charge of +1, one H atom nearby moves 1.4 Å away from the site, and then has 1 N at 1.04 Å, while 2 other H atoms move 0.8 to 0.9 Å, and 4 atoms have between them formed 1 H–N bond of 1.04 Å and 1 C–H bond of 1.09 Å. At a charge of 0, with one unpaired electron and 61% of the atoms' spin on two C, one N and two O, one H atom nearby moves 1.4 Å away from the site, and then has 1 N at 1.04 Å, while 2 other H atoms move 0.9 Å, and 4 atoms have between them formed 1 H–N bond of 1.04 Å and 1 C–H bond of 1.09 Å. At a charge of −1, one H atom nearby moves 1.6 Å, into the empty site, and then has 1 C at 1.10 Å, while one other H atom moves 1.6 Å, and 3 atoms have between them formed 2 C–H bonds of 1.10 Å.", "At a charge of 0 a carrier has a wide orbital, which in so small a cell gains up to 0.09 eV too much by exchange with itself, so it may be bound that much less.", "The study in r²SCAN has these doubts, which the hybrid hasn't tested. A separate search, for the crystal's doping limits, found this defect lower, with a formation energy at the valence-band top of 3.84 eV at a charge of −1, though perhaps on another site. So a stable charge or a level may be missing or wrong here.", "HSE06 often makes so wide a gap too narrow, by a few tenths of an eV or, in the widest, by over 2 eV, so levels may lie further from one edge or both than is given, and one just inside the true gap may be missed.", "The remaining notes are on the crystal's structure and ground state.", "Its volume ends 7% smaller than in the measured structure from which it began. The calculation leaves out thermal and zero-point expansion."]}, "run_times": {"this_property": ["Our DFT code, r²SCAN single point, 2 runs (56 atoms): 17 s (24 k-points) and 31 s (72 k-points) on 16 vCPUs (Intel Xeon).", "Our DFT code, r²SCAN single point with band energies, 4 runs (56 atoms): from 8 s (24 k-points, bands at 10 k-points) to 28 s (24 k-points, bands at 52 k-points) on 16 vCPUs, summing to 70 s.", "Our DFT code, HSE06 single point with band energies (56 atoms, 16 k-points, bands at 2 k-points): 7.0 min on 32 vCPUs (AMD EPYC).", "Our DFT code, r²SCAN DFPT Γ-point phonons, permittivity and Born charges with their ground state (56 atoms, 24 k-points, further k-points of its own for the field's response): 4.6 min on 16 vCPUs (Intel Xeon).", "pydefect, finite-size charge corrections, 20 runs: 2 to 3 s each on 4 vCPUs, summing to 46 s.", "Its runs, timed or not, include those on the perfect crystal, and the semilocal search for the defect's structures."]}}